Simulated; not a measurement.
{"formula": "Ag2GaSnSe4", "space_group": "I-4", "property": "magnetic ground state among collinear orders", "method": {"name": "r²SCAN+rVV10", "program": "dft", "known_error": "On metals with no moment on V to Ni or in an f shell in our tests, it told rightly whether a magnet has a net moment or is an antiferromagnet in 4 of 7, gave moments to 7 of 18 that have no magnetic order, and made weak magnets' moments several times too large. Its competing phases and elements may have used any of our builds. Put on one zero, their energies agreed within 0.13 meV per atom in nine of ten, but about one magnetic run in fifty ended in another state."}, "notes": ["The moments are spins alone, and a site's is that within a sphere whose radius is about 0.4 of its atom's shortest bond.", "The values with spin–orbit coupling rest on a further run, with no atom moved and the spins started along c. All the others leave it out.", "The polarisation is averaged over about 0.1 eV.", "This is the lowest state found from two collinear starts."], "caution": "Some of these results are doubtful; see the notes after them.", "values": {"magnetic_order": "ferromagnetic", "kind_of_order_is_decided_in_this_method": false, "net_moment_μB_per_formula_unit": 0.44, "magnetisation_T": 0.024, "site_moments_μB": {"Sn": 0.06, "Se": 0.05}, "spin_polarisation_at_fermi_level_percent": 18, "with_spin_orbit": {"net_spin_moment_μB_per_formula_unit": 0.39}, "without_it_on_the_same_k_points": {"net_spin_moment_μB_per_formula_unit": 0.41}}, "structure": {"cell": {"a": 6.05, "c": 11.8}, "sites": [["Ag", "2a", 0, 0, 0], ["Ag", "2c", 0, 0.5, 0.25], ["Ga", "2b", 0, 0, 0.5], ["Sn", "2d", 0, 0.5, 0.75], ["Se", "8g", 0.2267, 0.2408, 0.3844]], "relaxed_in": "r²SCAN+rVV10", "starting_structure": "a calculated one from the Alexandria database"}, "ground_state": {"method": "r²SCAN+rVV10", "program": "dft", "energy_above_hull_meV_per_atom": 103}, "notes_on_the_results": {"notes": ["The magnetic order is undecided, since no order with opposed spins was tried. The values are for parallel spins. DFT often gives a metal weak moments that the real one lacks, so this one's may not be real.", "It isn't a half-metal: the majority spin has a gap of 0.65 eV, but the Fermi level lies 0.18 eV below it."]}}